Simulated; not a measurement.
{"formula": "Ba2GaNbO6", "space_group": "Fm-3m", "property": "Raman spectrum", "method": {"name": "harmonic modes at Γ, from force constants, Born charges and Raman tensors by perturbation theory in r²SCAN, with Placzek's formula for a powder's areas at 532 nm and 300 K, off resonance", "program": "The DFT code, with our own scripts for the modes, their symmetries and their areas", "known_error": "In our tests on 40 insulators, half of 110 measured Raman lines were met within 1.4%, and nine in ten within 7%; the line of largest area was the one that is measured strongest in 8 of 10 crystals (whose spectra we took from memory), and no efficiency was set against a measured one."}, "notes": ["Strongest means of largest area. Widths aren't calculated, and a narrow line may stand taller.", "Only a few kinds of bond are examined in naming a mode's motion, so it may also stretch others.", "The remaining notes are on the crystal's structure and ground state.", "In a wide-gap oxide of Ti, V, Nb, Ta, Mo or W, the gap in r²SCAN is typically 0 to 15% below the measured edge of absorption, by our tests."], "caution": "Some of these results are doubtful; see the notes after them.", "values": {"lines_allowed_by_symmetry": 4, "strongest_line_cm-1": 423, "strongest_line_percent_of_area": 38, "strongest_line_efficiency_1e-9_per_cm_per_sr": 100, "total_efficiency_1e-9_per_cm_per_sr": 270, "lines": [{"frequency_cm-1": 131, "symmetry": "T2g", "area_percent_of_strongest": 47, "kinetic_energy_and_motion": "Ba 100%"}, {"frequency_cm-1": 423, "symmetry": "T2g", "area_percent_of_strongest": 100, "kinetic_energy_and_motion": "O 100%"}, {"frequency_cm-1": 448, "symmetry": "Eg", "area_percent_of_strongest": 29, "kinetic_energy_and_motion": "O 100%; stretches Nb–O and Ga–O"}, {"frequency_cm-1": 769, "symmetry": "A1g", "area_percent_of_strongest": 90, "kinetic_energy_and_motion": "O 100%; stretches Nb–O and Ga–O"}], "optical_modes_by_where_symmetry_allows_them": {"Raman": "A1g + Eg + 2T2g", "infrared": "4T1u", "neither Raman nor infrared": "T1g + T2u"}, "mean_electronic_permittivity": 4.71}, "structure": {"cell": {"a": 8.064}, "sites": [["Ba", "8c", 0.25, 0.25, 0.25], ["Ga", "4a", 0, 0, 0], ["Nb", "4b", 0.5, 0.5, 0.5], ["O", "24e", 0.2516, 0, 0]], "relaxed_in": "r²SCAN", "starting_structure": "a calculated one from the Alexandria database"}, "ground_state": {"method": "r²SCAN", "program": "dft", "energy_above_hull_meV_per_atom": 0, "magnetic_order": "none"}, "notes_on_the_results": {"notes": ["The line at 769 cm⁻¹ is 90% as strong as the strongest, so a small error could make them change places.", "A separate calculation of its harmonic spectrum, by frozen waves, found no imaginary mode at its own wavevectors."]}, "run_times": {"this_property": ["r²SCAN DFPT Γ-point phonons, permittivity and Born charges with their ground state (10 atoms, 4×4×4 k-mesh, further k-points of its own for the field's response): 54 s on 4 vCPUs (Intel Xeon).", "r²SCAN DFPT Raman tensors and χ⁽²⁾ with their ground state (10 atoms, 3×3×3 k-mesh, 4×4×4 k-mesh for the density and further k-points of its own for the field's response): 29 s on 16 vCPUs (Intel Xeon).", "Together these used 11 vCPU-minutes."]}}